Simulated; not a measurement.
{"formula": "AgPt(SO4)2", "space_group": "C2/m", "property": "band gap", "method": {"name": "HSE06, without phonons or spin–orbit coupling", "program": "dft", "known_error": "In our one test on a magnet of a 4d or 5d metal HSE06's gap was about 2 eV wider than the measured one, and in 44 magnetic insulators of 3d metals it missed by 0.7 eV on average."}, "notes": ["Whether the gap is direct is judged in the zone of the magnetic cell, which is twice as large as the crystal's primitive cell and folds its bands.", "Spin–orbit coupling, which is left out, may change this gap.", "The remaining notes are on the crystal's structure and ground state.", "The magnetic orders were compared without spin–orbit coupling, which is strong on Pt, and can change which is lowest.", "r²SCAN can choose the wrong magnetic order, or give one to a crystal that really has none."], "structure": {"cell": {"a": 8.401, "b": 5.118, "c": 7.344, "beta": 92.7}, "sites": [["Ag", "2a", 0, 0, 0], ["Pt", "2c", 0, 0, 0.5], ["S", "4i", 0.3643, 0, 0.2839], ["O", "4i", 0.2816, 0, 0.1075], ["O", "4i", 0.2702, 0, 0.4447], ["O", "8j", 0.0253, 0.2611, 0.7091]], "relaxed_in": "r²SCAN", "starting_structure": "a calculated one, made by putting other elements into a structure from the Materials Project or the Crystallography Open Database and relaxing it with the learned potential PET-OMat"}, "values": {"band_gap_eV": 2.45, "gap_type": "indirect", "least_direct_gap_eV": 2.68, "band_gap_with_spin_orbit_eV": null, "sizes_of_the_largest_moments_within_atomic_spheres_μB": {"Pt": 0.57}}, "ground_state": {"method": "r²SCAN", "program": "dft", "energy_above_hull_meV_per_atom": 22, "band_gap_eV": 1.17, "band_gap_with_spin_orbit_eV": 1.14, "magnetic_order": "antiferromagnetic"}, "notes_on_the_results": {"notes": ["HSE06 with spin–orbit coupling isn't set up here for magnets. The change that the coupling makes in r²SCAN would leave a gap of 2.43 eV, but what it does to this partly filled shell there needn't hold in HSE06."]}, "run_times": {"this_property": ["HSE06 single point with band energies (24 atoms, 36 k-points, bands at 4 k-points, spin-polarised): 76 s on 16 vCPUs (AMD EPYC)."]}}